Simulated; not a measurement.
{"material": "amorphous Zn₀.₇Sc₀.₃O₀.₇N₀.₃ on 4H-SiC", "family": "amorphous insulators on GaN and silicon carbide", "design": {"channel": "4H-SiC", "host": "Zn", "guest": "Sc", "share": 0.3, "nitrogen": 0.3}, "what": "one periodic stack of amorphous Zn₀.₇Sc₀.₃O₀.₇N₀.₃ and 4H-SiC(0001), with two interfaces", "formula": "Sc19Zn44C120H24N23O50Si120", "method": "Quenched from the melt with the learned potential PET-MAD, and partly relaxed in r²SCAN with the channel's inner planes held. The barriers use this stack's line-up, HSE06 edges for the channel, and dielectric-dependent PBE0 edges for the vibrating glass. The channel is two mirrored halves, whose backs are capped with hydrogen and face each other across a gap.", "check_against_measurements": {"summary": "Barriers for holes were compared with 18 photoemission values from three groups, mostly of simple oxides on GaN. A change of insulator within one group's values was 0.63 eV off, against 1.03 eV for predicting no change, but among the metal oxides alone it was hardly better than predicting no change. Barriers for electrons failed the same check (1.6 eV off, no better than no change), and oxynitrides, the interface's own dipole and the other properties are unchecked.", "properties": {"barrier for holes": {"bar": "missed, with an error in a change of 0.63 eV, where 0.5 was allowed and predicting no change gives 1.03", "least_change_taken_as_resolved": "0.65 eV"}}, "failed": {"barrier for electrons": "an error in a change of 1.63 eV, against a bar of 0.50 and 1.60 for predicting no change"}}, "known_limit": "Against 12 measured cases on GaN and SiC, ten of this method's conduction edges were within about 0.8 eV, as often high as low. MgO's was about 3 eV too low, and that of an oxide of Al and Ti 1.5 eV too high. So a change in the barrier for electrons between insulators was no better than predicting none.", "caveats": ["By our own rule, a cell is partly crystallised if its cations' strongest Bragg peak is over half a perfect crystal's. Glassy ones have 0.15 to 0.4 of it, and some lie between.", "The hybrid's gaps of these glasses can miss those of real films by about 2 eV either way. Silica's is 9.9 eV against a measured 8.9 (Afanas'ev and Stesmans, 2000), and MgO's barriers on GaN are 2.3 eV for holes and 0.1 for electrons, against a measured 1.2 and 2.8 (Supardan and colleagues, 2019)."], "quench_ps": 14.4, "partly_crystallised": false, "strongest_bragg_peak_of_the_cations": 0.258, "barriers_ev": {"electrons": -1.497, "holes": 1.207}, "r2scan_gap_at_one_k_point_ev": 1.443, "largest_force_left_ev_angstrom": 0.176, "structure_from_learned_potential": {"lattice_angstrom": [[9.228, 5.328, 0.0], [-9.228, 5.328, 0.0], [0.0, 0.0, 47.866]], "sites_fractional": [["Si", 0.0007, 0.5046, 0.5747], ["Si", 0.1635, 0.8354, 0.5712], ["Si", 0.0041, 0.0044, 0.5729], ["Si", 0.1717, 0.3375, 0.5725], ["Si", 0.3335, 0.6697, 0.5741], ["Si", 0.3329, 0.1677, 0.5726], ["Si", 0.5028, 0.5065, 0.5729], ["Si", 0.6643, 0.8351, 0.5723], ["Si", 0.4982, 0.0006, 0.5727], ["Si", 0.6665, 0.3341, 0.5727], ["Si", 0.8332, 0.6722, 0.5722], ["Si", 0.8361, 0.1691, 0.5733], ["C", 0.1659, 0.668, 0.5598], ["C", 0.3326, 0.0024, 0.559], ["C", 0.1688, 0.17, 0.5593], ["C", 0.3351, 0.5039, 0.5595], ["C", 0.4989, 0.8346, 0.5593], ["C", 0.5002, 0.3355, 0.5602], ["C", 0.6673, 0.6707, 0.5588], ["C", 0.8348, 0.0015, 0.5599], ["C", 0.6679, 0.1686, 0.5597], ["C", 0.8335, 0.5025, 0.5604], ["C", 0.9986, 0.837, 0.5588], ["C", 0.003, 0.338, 0.5605], ["Si", 0.1665, 0.6663, 0.5204], ["Si", 0.3334, 0.0006, 0.5199], ["Si", 0.167, 0.1672, 0.5199], ["Si", 0.3336, 0.5009, 0.5202], ["Si", 0.4995, 0.8332, 0.5201], ["Si", 0.4999, 0.3335, 0.5203], ["Si", 0.6666, 0.6674, 0.5198], ["Si", 0.8334, 0.0001, 0.5203], ["Si", 0.6669, 0.1669, 0.5202], ["Si", 0.8336, 0.5002, 0.5204], ["Si", 0.9994, 0.834, 0.5197], ["Si", 0.0006, 0.3346, 0.5206], ["C", 0.1667, 0.5, 0.5069], ["C", 0.3333, 0.8333, 0.5069], ["C", 0.1667, 1.0, 0.5069], ["C", 0.3333, 0.3333, 0.5069], ["C", 0.5, 0.6667, 0.5069], ["C", 0.5, 0.1667, 0.5069], ["C", 0.6667, 0.5, 0.5069], ["C", 0.8333, 0.8333, 0.5069], ["C", 0.6667, 1.0, 0.5069], ["C", 0.8333, 0.3333, 0.5069], ["C", 0.0, 0.6667, 0.5069], ["C", 0.0, 0.1667, 0.5069], ["Si", 0.1667, 0.5, 0.4673], ["Si", 0.3333, 0.8333, 0.4673], ["Si", 0.1667, 1.0, 0.4673], ["Si", 0.3333, 0.3333, 0.4673], ["Si", 0.5, 0.6667, 0.4673], ["Si", 0.5, 0.1667, 0.4673], ["Si", 0.6667, 0.5, 0.4673], ["Si", 0.8333, 0.8333, 0.4673], ["Si", 0.6667, 1.0, 0.4673], ["Si", 0.8333, 0.3333, 0.4673], ["Si", 0.0, 0.6667, 0.4673], ["Si", 0.0, 0.1667, 0.4673], ["C", 0.1667, 0.6667, 0.4541], ["C", 0.3333, 0.0, 0.4541], ["C", 0.1667, 0.1667, 0.4541], ["C", 0.3333, 0.5, 0.4541], ["C", 0.5, 0.8333, 0.4541], ["C", 0.5, 0.3333, 0.4541], ["C", 0.6667, 0.6667, 0.4541], ["C", 0.8333, 0.0, 0.4541], ["C", 0.6667, 0.1667, 0.4541], ["C", 0.8333, 0.5, 0.4541], ["C", 0.0, 0.8333, 0.4541], ["C", 0.0, 0.3333, 0.4541], ["Si", 0.1667, 0.6667, 0.4147], ["Si", 0.3333, 0.0, 0.4147], ["Si", 0.1667, 0.1667, 0.4147], ["Si", 0.3333, 0.5, 0.4147], ["Si", 0.5, 0.8333, 0.4147], ["Si", 0.5, 0.3333, 0.4147], ["Si", 0.6667, 0.6667, 0.4147], ["Si", 0.8333, 0.0, 0.4147], ["Si", 0.6667, 0.1667, 0.4147], ["Si", 0.8333, 0.5, 0.4147], ["Si", 0.0, 0.8333, 0.4147], ["Si", 0.0, 0.3333, 0.4147], ["C", 1.0, 0.5, 0.4017], ["C", 0.1667, 0.8333, 0.4017], ["C", 0.0, 0.0, 0.4017], ["C", 0.1667, 0.3333, 0.4017], ["C", 0.3333, 0.6667, 0.4017], ["C", 0.3333, 0.1667, 0.4017], ["C", 0.5, 0.5, 0.4017], ["C", 0.6667, 0.8333, 0.4017], ["C", 0.5, 1.0, 0.4017], ["C", 0.6667, 0.3333, 0.4017], ["C", 0.8333, 0.6667, 0.4017], ["C", 0.8333, 0.1667, 0.4017], ["Si", 1.0, 0.5, 0.3621], ["Si", 0.1667, 0.8333, 0.3621], ["Si", 0.0, 0.0, 0.3621], ["Si", 0.1667, 0.3333, 0.3621], ["Si", 0.3333, 0.6667, 0.3621], ["Si", 0.3333, 0.1667, 0.3621], ["Si", 0.5, 0.5, 0.3621], ["Si", 0.6667, 0.8333, 0.3621], ["Si", 0.5, 1.0, 0.3621], ["Si", 0.6667, 0.3333, 0.3621], ["Si", 0.8333, 0.6667, 0.3621], ["Si", 0.8333, 0.1667, 0.3621], ["C", 0.1667, 0.6667, 0.3489], ["C", 0.3333, 0.0, 0.3489], ["C", 0.1667, 0.1667, 0.3489], ["C", 0.3333, 0.5, 0.3489], ["C", 0.5, 0.8333, 0.3489], ["C", 0.5, 0.3333, 0.3489], ["C", 0.6667, 0.6667, 0.3489], ["C", 0.8333, 0.0, 0.3489], ["C", 0.6667, 0.1667, 0.3489], ["C", 0.8333, 0.5, 0.3489], ["C", 0.0, 0.8333, 0.3489], ["C", 0.0, 0.3333, 0.3489], ["H", 0.1667, 0.6667, 0.3266], ["H", 0.3333, 0.0, 0.3266], ["H", 0.1667, 0.1667, 0.3266], ["H", 0.3333, 0.5, 0.3266], ["H", 0.5, 0.8333, 0.3266], ["H", 0.5, 0.3333, 0.3266], ["H", 0.6667, 0.6667, 0.3266], ["H", 0.8333, 0.0, 0.3266], ["H", 0.6667, 0.1667, 0.3266], ["H", 0.8333, 0.5, 0.3266], ["H", 0.0, 0.8333, 0.3266], ["H", 0.0, 0.3333, 0.3266], ["Si", 0.0003, 0.5023, 0.0022], ["Si", 0.1637, 0.8343, 0.999], ["Si", 0.9992, 0.0024, 0.9997], ["Si", 0.165, 0.3355, 0.0016], ["Si", 0.3327, 0.6672, 0.9994], ["Si", 0.3316, 0.1691, 0.9992], ["Si", 0.4963, 0.5006, 0.999], ["Si", 0.6652, 0.8348, 0.0007], ["Si", 0.4995, 0.0021, 0.0001], ["Si", 0.6672, 0.3375, 0.9978], ["Si", 0.8314, 0.6684, 0.9998], ["Si", 0.8352, 0.1696, 0.0003], ["C", 0.1685, 0.6702, 0.0132], ["C", 0.3323, 0.0017, 0.0124], ["C", 0.1654, 0.1673, 0.0134], ["C", 0.3326, 0.5024, 0.0134], ["C", 0.4982, 0.8347, 0.013], ["C", 0.4992, 0.3348, 0.0123], ["C", 0.6639, 0.6672, 0.0129], ["C", 0.8326, 0.0018, 0.013], ["C", 0.6671, 0.1692, 0.0122], ["C", 0.8324, 0.5025, 0.0134], ["C", 0.9984, 0.8355, 0.0128], ["C", 0.9979, 0.3337, 0.0143], ["Si", 0.1675, 0.6677, 0.0526], ["Si", 0.3331, 0.0004, 0.0521], ["Si", 0.1667, 0.1665, 0.0526], ["Si", 0.3336, 0.5007, 0.0526], ["Si", 0.4993, 0.8333, 0.0526], ["Si", 0.5, 0.3337, 0.0519], ["Si", 0.6661, 0.6664, 0.0524], ["Si", 0.8334, 0.0003, 0.0526], ["Si", 0.6668, 0.1675, 0.0522], ["Si", 0.8326, 0.5003, 0.0525], ["Si", 0.9998, 0.8336, 0.0523], ["Si", 0.9993, 0.333, 0.0532], ["C", 0.1667, 0.5, 0.0656], ["C", 0.3333, 0.8333, 0.0656], ["C", 0.1667, 1.0, 0.0656], ["C", 0.3333, 0.3333, 0.0656], ["C", 0.5, 0.6667, 0.0656], ["C", 0.5, 0.1667, 0.0656], ["C", 0.6667, 0.5, 0.0656], ["C", 0.8333, 0.8333, 0.0656], ["C", 0.6667, 1.0, 0.0656], ["C", 0.8333, 0.3333, 0.0656], ["C", 0.0, 0.6667, 0.0656], ["C", 0.0, 0.1667, 0.0656], ["Si", 0.1667, 0.5, 0.1052], ["Si", 0.3333, 0.8333, 0.1052], ["Si", 0.1667, 1.0, 0.1052], ["Si", 0.3333, 0.3333, 0.1052], ["Si", 0.5, 0.6667, 0.1052], ["Si", 0.5, 0.1667, 0.1052], ["Si", 0.6667, 0.5, 0.1052], ["Si", 0.8333, 0.8333, 0.1052], ["Si", 0.6667, 1.0, 0.1052], ["Si", 0.8333, 0.3333, 0.1052], ["Si", 0.0, 0.6667, 0.1052], ["Si", 0.0, 0.1667, 0.1052], ["C", 0.1667, 0.6667, 0.1184], ["C", 0.3333, 0.0, 0.1184], ["C", 0.1667, 0.1667, 0.1184], ["C", 0.3333, 0.5, 0.1184], ["C", 0.5, 0.8333, 0.1184], ["C", 0.5, 0.3333, 0.1184], ["C", 0.6667, 0.6667, 0.1184], ["C", 0.8333, 0.0, 0.1184], ["C", 0.6667, 0.1667, 0.1184], ["C", 0.8333, 0.5, 0.1184], ["C", 0.0, 0.8333, 0.1184], ["C", 0.0, 0.3333, 0.1184], ["Si", 0.1667, 0.6667, 0.1578], ["Si", 0.3333, 0.0, 0.1578], ["Si", 0.1667, 0.1667, 0.1578], ["Si", 0.3333, 0.5, 0.1578], ["Si", 0.5, 0.8333, 0.1578], ["Si", 0.5, 0.3333, 0.1578], ["Si", 0.6667, 0.6667, 0.1578], ["Si", 0.8333, 0.0, 0.1578], ["Si", 0.6667, 0.1667, 0.1578], ["Si", 0.8333, 0.5, 0.1578], ["Si", 0.0, 0.8333, 0.1578], ["Si", 0.0, 0.3333, 0.1578], ["C", 1.0, 0.5, 0.1708], ["C", 0.1667, 0.8333, 0.1708], ["C", 0.0, 0.0, 0.1708], ["C", 0.1667, 0.3333, 0.1708], ["C", 0.3333, 0.6667, 0.1708], ["C", 0.3333, 0.1667, 0.1708], ["C", 0.5, 0.5, 0.1708], ["C", 0.6667, 0.8333, 0.1708], ["C", 0.5, 1.0, 0.1708], ["C", 0.6667, 0.3333, 0.1708], ["C", 0.8333, 0.6667, 0.1708], ["C", 0.8333, 0.1667, 0.1708], ["Si", 1.0, 0.5, 0.2104], ["Si", 0.1667, 0.8333, 0.2104], ["Si", 0.0, 0.0, 0.2104], ["Si", 0.1667, 0.3333, 0.2104], ["Si", 0.3333, 0.6667, 0.2104], ["Si", 0.3333, 0.1667, 0.2104], ["Si", 0.5, 0.5, 0.2104], ["Si", 0.6667, 0.8333, 0.2104], ["Si", 0.5, 1.0, 0.2104], ["Si", 0.6667, 0.3333, 0.2104], ["Si", 0.8333, 0.6667, 0.2104], ["Si", 0.8333, 0.1667, 0.2104], ["C", 0.1667, 0.6667, 0.2236], ["C", 0.3333, 0.0, 0.2236], ["C", 0.1667, 0.1667, 0.2236], ["C", 0.3333, 0.5, 0.2236], ["C", 0.5, 0.8333, 0.2236], ["C", 0.5, 0.3333, 0.2236], ["C", 0.6667, 0.6667, 0.2236], ["C", 0.8333, 0.0, 0.2236], ["C", 0.6667, 0.1667, 0.2236], ["C", 0.8333, 0.5, 0.2236], ["C", 0.0, 0.8333, 0.2236], ["C", 0.0, 0.3333, 0.2236], ["H", 0.1667, 0.6667, 0.2459], ["H", 0.3333, 0.0, 0.2459], ["H", 0.1667, 0.1667, 0.2459], ["H", 0.3333, 0.5, 0.2459], ["H", 0.5, 0.8333, 0.2459], ["H", 0.5, 0.3333, 0.2459], ["H", 0.6667, 0.6667, 0.2459], ["H", 0.8333, 0.0, 0.2459], ["H", 0.6667, 0.1667, 0.2459], ["H", 0.8333, 0.5, 0.2459], ["H", 0.0, 0.8333, 0.2459], ["H", 0.0, 0.3333, 0.2459], ["Zn", 0.0374, 0.1742, 0.9439], ["Zn", 0.2847, 0.9702, 0.7734], ["O", 0.3019, 0.8283, 0.9175], ["Zn", 0.116, 0.1338, 0.7093], ["O", 0.1518, 0.0561, 0.6757], ["Zn", 0.4495, 0.0304, 0.8263], ["Zn", 0.5735, 0.3695, 0.817], ["Sc", 0.667, 0.0152, 0.9412], ["O", 0.9278, 0.2948, 0.7023], ["Sc", 0.1613, 0.6609, 0.9418], ["Sc", 0.9241, 0.2494, 0.7407], ["N", 0.9533, 0.4916, 0.8078], ["Zn", 0.1384, 0.7061, 0.6832], ["Sc", 0.4732, 0.8392, 0.6361], ["N", 0.9987, 0.5093, 0.6119], ["O", 0.7022, 0.5182, 0.6546], ["N", 0.4914, 0.5065, 0.963], ["O", 0.3582, 0.3268, 0.6532], ["O", 0.8297, 0.8803, 0.6568], ["Zn", 0.657, 0.8357, 0.6799], ["N", 0.0401, 0.1336, 0.7458], ["O", 0.1816, 0.3365, 0.6075], ["Zn", 0.7965, 0.4138, 0.7795], ["Zn", 0.6663, 0.1526, 0.6236], ["Sc", 0.6784, 0.6785, 0.633], ["O", 0.9292, 0.893, 0.813], ["O", 0.1271, 0.0988, 0.8569], ["N", 0.5124, 0.5185, 0.6083], ["Sc", 0.5131, 0.6808, 0.9409], ["N", 0.4919, 0.9989, 0.608], ["Zn", 0.6108, 0.9217, 0.874], ["Zn", 0.7282, 0.8036, 0.8281], ["N", 0.4988, 0.003, 0.8632], ["Zn", 0.98, 0.8652, 0.6755], ["Zn", 0.1707, 0.3861, 0.8834], ["N", 0.1559, 0.7796, 0.7573], ["O", 0.0107, 0.5006, 0.9684], ["O", 0.1521, 0.8378, 0.6049], ["Zn", 0.8361, 0.5152, 0.6273], ["Sc", 0.8496, 0.3597, 0.943], ["Zn", 0.9905, 0.7684, 0.7366], ["Zn", 0.0101, 0.6887, 0.8906], ["N", 0.4564, 0.387, 0.8447], ["O", 0.9661, 0.2782, 0.8598], ["N", 0.9722, 0.7125, 0.6972], ["N", 0.2973, 0.3624, 0.7129], ["Sc", 0.3358, 0.0021, 0.9422], ["Sc", 0.2555, 0.2817, 0.7562], ["Zn", 0.7653, 0.6028, 0.6913], ["O", 0.094, 0.4329, 0.7552], ["Zn", 0.3238, 0.3433, 0.9453], ["O", 0.5698, 0.6711, 0.8056], ["Sc", 0.1675, 0.1709, 0.6362], ["O", 0.273, 0.6202, 0.8041], ["Zn", 0.3224, 0.0066, 0.681], ["O", 0.6142, 0.8572, 0.9137], ["Sc", 0.3546, 0.5126, 0.6325], ["O", 0.6369, 0.4472, 0.7803], ["O", 0.8262, 0.6738, 0.9657], ["Zn", 0.5309, 0.4786, 0.8781], ["O", 0.3544, 0.1658, 0.7596], ["O", 0.1613, 0.3357, 0.968], ["Zn", 0.7157, 0.8345, 0.7337], ["Zn", 0.309, 0.8777, 0.8793], ["O", 0.2749, 0.0389, 0.8147], ["Zn", 0.514, 0.356, 0.6276], ["Zn", 0.1683, 0.6863, 0.6252], ["O", 0.6357, 0.6591, 0.7084], ["O", 0.6602, 0.0432, 0.6589], ["O", 0.7364, 0.3475, 0.8644], ["Sc", 0.0933, 0.9172, 0.8363], ["O", 0.8427, 0.1721, 0.9647], ["N", 0.1307, 0.7695, 0.8573], ["O", 0.3265, 0.1637, 0.6079], ["Sc", 0.4205, 0.5918, 0.705], ["O", 0.3372, 0.6678, 0.9644], ["Zn", 0.2792, 0.223, 0.8279], ["O", 0.5018, 0.0032, 0.965], ["Zn", 0.1895, 0.6437, 0.8408], ["O", 0.6126, 0.5893, 0.9089], ["Sc", 0.9076, 0.9826, 0.7775], ["O", 0.422, 0.6855, 0.7438], ["Zn", 0.7029, 0.644, 0.7759], ["Zn", 0.0025, 0.3399, 0.6248], ["Sc", 0.8328, 0.3095, 0.8315], ["Sc", 0.6704, 0.0971, 0.7834], ["Zn", 0.907, 0.382, 0.8862], ["Sc", 0.5767, 0.1865, 0.8867], ["Zn", 0.8393, 0.0002, 0.6239], ["O", 0.8294, 0.6769, 0.6063], ["Zn", 0.9329, 0.0824, 0.8596], ["Zn", 0.8564, 0.1419, 0.6748], ["N", 0.9868, 0.5267, 0.9133], ["O", 0.2189, 0.5942, 0.6996], ["Zn", 0.2144, 0.6456, 0.7398], ["O", 0.6571, 0.8419, 0.9662], ["N", 0.2887, 0.8476, 0.6575], ["N", 0.4821, 0.1631, 0.7004], ["N", 0.1591, 0.8329, 0.9632], ["Zn", 0.32, 0.9861, 0.6241], ["O", 0.9925, 0.0032, 0.9652], ["O", 0.6636, 0.3309, 0.6081], ["Zn", 0.3907, 0.5218, 0.8274], ["O", 0.4561, 0.9454, 0.7893], ["Zn", 0.2247, 0.148, 0.8932], ["O", 0.6623, 0.8344, 0.6073], ["O", 0.0534, 0.2563, 0.6578], ["N", 0.8481, 0.7983, 0.7554], ["O", 0.9579, 0.825, 0.9068], ["Zn", 0.5275, 0.2177, 0.7396], ["Zn", 0.4085, 0.2955, 0.6908], ["N", 0.8414, 0.1688, 0.609], ["N", 0.1775, 0.2729, 0.9135], ["Zn", 0.1332, 0.385, 0.6932], ["Zn", 0.065, 0.6578, 0.787], ["O", 0.7204, 0.1824, 0.9139], ["O", 0.7097, 0.9832, 0.71], ["O", 0.3818, 0.1255, 0.9053], ["O", 0.3246, 0.1662, 0.9648], ["N", 0.4943, 0.6768, 0.6603], ["O", 0.6354, 0.2203, 0.8121], ["O", 0.8894, 0.2017, 0.7962], ["O", 0.691, 0.9261, 0.7743], ["O", 0.2679, 0.5325, 0.8574], ["Zn", 0.6596, 0.5019, 0.9473], ["Sc", 0.1004, 0.4074, 0.7954], ["Zn", 0.7702, 0.7891, 0.8961], ["Zn", 0.9888, 0.8331, 0.9463], ["N", 0.3328, 0.6694, 0.6099], ["Zn", 0.6002, 0.0765, 0.6961], ["O", 0.7208, 0.244, 0.7524], ["O", 0.0188, 0.0198, 0.6074], ["Sc", 0.4649, 0.7593, 0.7822], ["N", 0.6813, 0.3476, 0.9624], ["N", 0.7661, 0.8949, 0.863], ["O", 0.2402, 0.3291, 0.7981]]}, "structure_after_r2scan": {"lattice_angstrom": [[9.228, 5.328, 0.0], [-9.228, 5.328, 0.0], [0.0, 0.0, 47.866]], "sites_fractional": [["Si", 0.0003, 0.5033, 0.5742], ["Si", 0.1634, 0.8336, 0.5713], ["Si", 0.0044, 0.0021, 0.5725], ["Si", 0.1723, 0.3353, 0.572], ["Si", 0.3327, 0.6666, 0.5738], ["Si", 0.3326, 0.1652, 0.5724], ["Si", 0.5025, 0.5044, 0.573], ["Si", 0.6639, 0.8322, 0.5722], ["Si", 0.498, 0.9987, 0.5728], ["Si", 0.6657, 0.3319, 0.5725], ["Si", 0.8327, 0.6705, 0.5722], ["Si", 0.8356, 0.1663, 0.5736], ["C", 0.1661, 0.6668, 0.5598], ["C", 0.3325, 0.0003, 0.5591], ["C", 0.1687, 0.1679, 0.5592], ["C", 0.3351, 0.502, 0.5593], ["C", 0.4988, 0.8329, 0.5595], ["C", 0.4998, 0.3336, 0.5602], ["C", 0.667, 0.6688, 0.5589], ["C", 0.8343, 0.9995, 0.5601], ["C", 0.668, 0.1667, 0.5599], ["C", 0.8327, 0.5009, 0.5603], ["C", 0.9988, 0.8348, 0.5588], ["C", 0.0024, 0.3355, 0.5607], ["Si", 0.1665, 0.6661, 0.5203], ["Si", 0.3333, 0.0001, 0.5199], ["Si", 0.1671, 0.1668, 0.5198], ["Si", 0.3338, 0.5007, 0.5201], ["Si", 0.4995, 0.8328, 0.5201], ["Si", 0.4998, 0.3332, 0.5202], ["Si", 0.6665, 0.6671, 0.5198], ["Si", 0.8334, 0.9997, 0.5203], ["Si", 0.667, 0.1665, 0.5203], ["Si", 0.8334, 0.5001, 0.5203], ["Si", 0.9994, 0.8336, 0.5197], ["Si", 0.0004, 0.3341, 0.5205], ["C", 0.1667, 0.5, 0.5069], ["C", 0.3333, 0.8333, 0.5069], ["C", 0.1667, 1.0, 0.5069], ["C", 0.3333, 0.3333, 0.5069], ["C", 0.5, 0.6667, 0.5069], ["C", 0.5, 0.1667, 0.5069], ["C", 0.6667, 0.5, 0.5069], ["C", 0.8333, 0.8333, 0.5069], ["C", 0.6667, 1.0, 0.5069], ["C", 0.8333, 0.3333, 0.5069], ["C", 0.0, 0.6667, 0.5069], ["C", 0.0, 0.1667, 0.5069], ["Si", 0.1667, 0.5, 0.4673], ["Si", 0.3333, 0.8333, 0.4673], ["Si", 0.1667, 1.0, 0.4673], ["Si", 0.3333, 0.3333, 0.4673], ["Si", 0.5, 0.6667, 0.4673], ["Si", 0.5, 0.1667, 0.4673], ["Si", 0.6667, 0.5, 0.4673], ["Si", 0.8333, 0.8333, 0.4673], ["Si", 0.6667, 1.0, 0.4673], ["Si", 0.8333, 0.3333, 0.4673], ["Si", 0.0, 0.6667, 0.4673], ["Si", 0.0, 0.1667, 0.4673], ["C", 0.1667, 0.6667, 0.4541], ["C", 0.3333, 0.0, 0.4541], ["C", 0.1667, 0.1667, 0.4541], ["C", 0.3333, 0.5, 0.4541], ["C", 0.5, 0.8333, 0.4541], ["C", 0.5, 0.3333, 0.4541], ["C", 0.6667, 0.6667, 0.4541], ["C", 0.8333, 0.0, 0.4541], ["C", 0.6667, 0.1667, 0.4541], ["C", 0.8333, 0.5, 0.4541], ["C", 0.0, 0.8333, 0.4541], ["C", 0.0, 0.3333, 0.4541], ["Si", 0.1667, 0.6667, 0.4147], ["Si", 0.3333, 0.0, 0.4147], ["Si", 0.1667, 0.1667, 0.4147], ["Si", 0.3333, 0.5, 0.4147], ["Si", 0.5, 0.8333, 0.4147], ["Si", 0.5, 0.3333, 0.4147], ["Si", 0.6667, 0.6667, 0.4147], ["Si", 0.8333, 0.0, 0.4147], ["Si", 0.6667, 0.1667, 0.4147], ["Si", 0.8333, 0.5, 0.4147], ["Si", 0.0, 0.8333, 0.4147], ["Si", 0.0, 0.3333, 0.4147], ["C", 1.0, 0.5, 0.4017], ["C", 0.1667, 0.8333, 0.4017], ["C", 0.0, 0.0, 0.4017], ["C", 0.1667, 0.3333, 0.4017], ["C", 0.3333, 0.6667, 0.4017], ["C", 0.3333, 0.1667, 0.4017], ["C", 0.5, 0.5, 0.4017], ["C", 0.6667, 0.8333, 0.4017], ["C", 0.5, 1.0, 0.4017], ["C", 0.6667, 0.3333, 0.4017], ["C", 0.8333, 0.6667, 0.4017], ["C", 0.8333, 0.1667, 0.4017], ["Si", 1.0, 0.5, 0.3621], ["Si", 0.1667, 0.8333, 0.3621], ["Si", 0.0, 0.0, 0.3621], ["Si", 0.1667, 0.3333, 0.3621], ["Si", 0.3333, 0.6667, 0.3621], ["Si", 0.3333, 0.1667, 0.3621], ["Si", 0.5, 0.5, 0.3621], ["Si", 0.6667, 0.8333, 0.3621], ["Si", 0.5, 1.0, 0.3621], ["Si", 0.6667, 0.3333, 0.3621], ["Si", 0.8333, 0.6667, 0.3621], ["Si", 0.8333, 0.1667, 0.3621], ["C", 0.1667, 0.6667, 0.3489], ["C", 0.3333, 0.0, 0.3489], ["C", 0.1667, 0.1667, 0.3489], ["C", 0.3333, 0.5, 0.3489], ["C", 0.5, 0.8333, 0.3489], ["C", 0.5, 0.3333, 0.3489], ["C", 0.6667, 0.6667, 0.3489], ["C", 0.8333, 0.0, 0.3489], ["C", 0.6667, 0.1667, 0.3489], ["C", 0.8333, 0.5, 0.3489], ["C", 0.0, 0.8333, 0.3489], ["C", 0.0, 0.3333, 0.3489], ["H", 0.1667, 0.6667, 0.3266], ["H", 0.3333, 0.0, 0.3266], ["H", 0.1667, 0.1667, 0.3266], ["H", 0.3333, 0.5, 0.3266], ["H", 0.5, 0.8333, 0.3266], ["H", 0.5, 0.3333, 0.3266], ["H", 0.6667, 0.6667, 0.3266], ["H", 0.8333, 0.0, 0.3266], ["H", 0.6667, 0.1667, 0.3266], ["H", 0.8333, 0.5, 0.3266], ["H", 0.0, 0.8333, 0.3266], ["H", 0.0, 0.3333, 0.3266], ["Si", 0.9994, 0.5001, 0.0019], ["Si", 0.1636, 0.8308, 0.9991], ["Si", 0.9984, 0.9975, 0.9993], ["Si", 0.1645, 0.3326, 0.001], ["Si", 0.3342, 0.6638, 0.9998], ["Si", 0.3318, 0.1657, 0.9992], ["Si", 0.4978, 0.4978, 0.9994], ["Si", 0.6652, 0.831, 0.0009], ["Si", 0.4999, 0.9989, 0.9999], ["Si", 0.6683, 0.3332, 0.9975], ["Si", 0.8305, 0.6648, 1.0], ["Si", 0.8347, 0.1657, 0.0006], ["C", 0.1686, 0.6669, 0.013], ["C", 0.3326, 0.9988, 0.0122], ["C", 0.1648, 0.1644, 0.0128], ["C", 0.3325, 0.4987, 0.0133], ["C", 0.4987, 0.8322, 0.013], ["C", 0.5, 0.3315, 0.0121], ["C", 0.6645, 0.6649, 0.0132], ["C", 0.833, 0.9985, 0.0128], ["C", 0.6667, 0.1656, 0.0122], ["C", 0.8319, 0.4995, 0.0133], ["C", 0.9983, 0.8321, 0.0127], ["C", 0.9981, 0.3321, 0.0138], ["Si", 0.1674, 0.6671, 0.0526], ["Si", 0.3332, 0.9999, 0.0522], ["Si", 0.1664, 0.1659, 0.0524], ["Si", 0.3334, 0.4999, 0.0526], ["Si", 0.4994, 0.8329, 0.0526], ["Si", 0.5003, 0.333, 0.0519], ["Si", 0.6661, 0.666, 0.0526], ["Si", 0.8335, 0.9997, 0.0526], ["Si", 0.6666, 0.167, 0.0522], ["Si", 0.8324, 0.4997, 0.0525], ["Si", 0.9997, 0.8332, 0.0523], ["Si", 0.9993, 0.3328, 0.053], ["C", 0.1667, 0.5, 0.0656], ["C", 0.3333, 0.8333, 0.0656], ["C", 0.1667, 1.0, 0.0656], ["C", 0.3333, 0.3333, 0.0656], ["C", 0.5, 0.6667, 0.0656], ["C", 0.5, 0.1667, 0.0656], ["C", 0.6667, 0.5, 0.0656], ["C", 0.8333, 0.8333, 0.0656], ["C", 0.6667, 1.0, 0.0656], ["C", 0.8333, 0.3333, 0.0656], ["C", 0.0, 0.6667, 0.0656], ["C", 0.0, 0.1667, 0.0656], ["Si", 0.1667, 0.5, 0.1052], ["Si", 0.3333, 0.8333, 0.1052], ["Si", 0.1667, 1.0, 0.1052], ["Si", 0.3333, 0.3333, 0.1052], ["Si", 0.5, 0.6667, 0.1052], ["Si", 0.5, 0.1667, 0.1052], ["Si", 0.6667, 0.5, 0.1052], ["Si", 0.8333, 0.8333, 0.1052], ["Si", 0.6667, 1.0, 0.1052], ["Si", 0.8333, 0.3333, 0.1052], ["Si", 0.0, 0.6667, 0.1052], ["Si", 0.0, 0.1667, 0.1052], ["C", 0.1667, 0.6667, 0.1184], ["C", 0.3333, 0.0, 0.1184], ["C", 0.1667, 0.1667, 0.1184], ["C", 0.3333, 0.5, 0.1184], ["C", 0.5, 0.8333, 0.1184], ["C", 0.5, 0.3333, 0.1184], ["C", 0.6667, 0.6667, 0.1184], ["C", 0.8333, 0.0, 0.1184], ["C", 0.6667, 0.1667, 0.1184], ["C", 0.8333, 0.5, 0.1184], ["C", 0.0, 0.8333, 0.1184], ["C", 0.0, 0.3333, 0.1184], ["Si", 0.1667, 0.6667, 0.1578], ["Si", 0.3333, 0.0, 0.1578], ["Si", 0.1667, 0.1667, 0.1578], ["Si", 0.3333, 0.5, 0.1578], ["Si", 0.5, 0.8333, 0.1578], ["Si", 0.5, 0.3333, 0.1578], ["Si", 0.6667, 0.6667, 0.1578], ["Si", 0.8333, 0.0, 0.1578], ["Si", 0.6667, 0.1667, 0.1578], ["Si", 0.8333, 0.5, 0.1578], ["Si", 0.0, 0.8333, 0.1578], ["Si", 0.0, 0.3333, 0.1578], ["C", 1.0, 0.5, 0.1708], ["C", 0.1667, 0.8333, 0.1708], ["C", 0.0, 0.0, 0.1708], ["C", 0.1667, 0.3333, 0.1708], ["C", 0.3333, 0.6667, 0.1708], ["C", 0.3333, 0.1667, 0.1708], ["C", 0.5, 0.5, 0.1708], ["C", 0.6667, 0.8333, 0.1708], ["C", 0.5, 1.0, 0.1708], ["C", 0.6667, 0.3333, 0.1708], ["C", 0.8333, 0.6667, 0.1708], ["C", 0.8333, 0.1667, 0.1708], ["Si", 1.0, 0.5, 0.2104], ["Si", 0.1667, 0.8333, 0.2104], ["Si", 0.0, 0.0, 0.2104], ["Si", 0.1667, 0.3333, 0.2104], ["Si", 0.3333, 0.6667, 0.2104], ["Si", 0.3333, 0.1667, 0.2104], ["Si", 0.5, 0.5, 0.2104], ["Si", 0.6667, 0.8333, 0.2104], ["Si", 0.5, 1.0, 0.2104], ["Si", 0.6667, 0.3333, 0.2104], ["Si", 0.8333, 0.6667, 0.2104], ["Si", 0.8333, 0.1667, 0.2104], ["C", 0.1667, 0.6667, 0.2236], ["C", 0.3333, 0.0, 0.2236], ["C", 0.1667, 0.1667, 0.2236], ["C", 0.3333, 0.5, 0.2236], ["C", 0.5, 0.8333, 0.2236], ["C", 0.5, 0.3333, 0.2236], ["C", 0.6667, 0.6667, 0.2236], ["C", 0.8333, 0.0, 0.2236], ["C", 0.6667, 0.1667, 0.2236], ["C", 0.8333, 0.5, 0.2236], ["C", 0.0, 0.8333, 0.2236], ["C", 0.0, 0.3333, 0.2236], ["H", 0.1667, 0.6667, 0.2459], ["H", 0.3333, 0.0, 0.2459], ["H", 0.1667, 0.1667, 0.2459], ["H", 0.3333, 0.5, 0.2459], ["H", 0.5, 0.8333, 0.2459], ["H", 0.5, 0.3333, 0.2459], ["H", 0.6667, 0.6667, 0.2459], ["H", 0.8333, 0.0, 0.2459], ["H", 0.6667, 0.1667, 0.2459], ["H", 0.8333, 0.5, 0.2459], ["H", 0.0, 0.8333, 0.2459], ["H", 0.0, 0.3333, 0.2459], ["Zn", 0.0621, 0.1627, 0.9432], ["Zn", 0.2697, 0.9299, 0.774], ["O", 0.2956, 0.8169, 0.9172], ["Zn", 0.1165, 0.1111, 0.7066], ["O", 0.147, 0.0434, 0.672], ["Zn", 0.4387, 0.9898, 0.8256], ["Zn", 0.5376, 0.3271, 0.8113], ["Sc", 0.6684, 0.002, 0.942], ["O", 0.9091, 0.2615, 0.7022], ["Sc", 0.1704, 0.6541, 0.9431], ["Sc", 0.9144, 0.2022, 0.7408], ["N", 0.9228, 0.4421, 0.8036], ["Zn", 0.143, 0.6976, 0.6837], ["Sc", 0.4713, 0.83, 0.635], ["N", 0.9989, 0.5075, 0.6114], ["O", 0.7037, 0.5114, 0.654], ["N", 0.4975, 0.5032, 0.9634], ["O", 0.3611, 0.3225, 0.6534], ["O", 0.823, 0.8751, 0.6576], ["Zn", 0.6471, 0.8489, 0.6799], ["N", 0.0253, 0.0853, 0.7425], ["O", 0.1843, 0.3347, 0.607], ["Zn", 0.7685, 0.3561, 0.7761], ["Zn", 0.6652, 0.1475, 0.6239], ["Sc", 0.678, 0.6738, 0.6338], ["O", 0.9299, 0.8615, 0.8123], ["O", 0.1145, 0.0588, 0.8583], ["N", 0.511, 0.5158, 0.6086], ["Sc", 0.5149, 0.6719, 0.9404], ["N", 0.4917, 0.9949, 0.6085], ["Zn", 0.6067, 0.8875, 0.8737], ["Zn", 0.7171, 0.7747, 0.8234], ["N", 0.5042, 0.9827, 0.8625], ["Zn", 0.9779, 0.853, 0.6735], ["Zn", 0.177, 0.4261, 0.8961], ["N", 0.1408, 0.7388, 0.7576], ["O", 0.0063, 0.5006, 0.9677], ["O", 0.1533, 0.8345, 0.6052], ["Zn", 0.8367, 0.5124, 0.6265], ["Sc", 0.8552, 0.343, 0.9435], ["Zn", 0.9828, 0.7425, 0.7362], ["Zn", 0.0189, 0.6422, 0.89], ["N", 0.438, 0.3397, 0.8436], ["O", 0.9297, 0.2274, 0.8527], ["N", 0.9715, 0.7017, 0.696], ["N", 0.2838, 0.3343, 0.7126], ["Sc", 0.3352, 0.9955, 0.9423], ["Sc", 0.2309, 0.2438, 0.7555], ["Zn", 0.7639, 0.5814, 0.6913], ["O", 0.097, 0.386, 0.7552], ["Zn", 0.334, 0.3413, 0.946], ["O", 0.5568, 0.6064, 0.8048], ["Sc", 0.1706, 0.1655, 0.6354], ["O", 0.2638, 0.5583, 0.8084], ["Zn", 0.3551, 0.9973, 0.6817], ["O", 0.6052, 0.8459, 0.9138], ["Sc", 0.3521, 0.5047, 0.6329], ["O", 0.6024, 0.3862, 0.7733], ["O", 0.8233, 0.666, 0.9658], ["Zn", 0.5111, 0.4444, 0.8769], ["O", 0.327, 0.123, 0.7603], ["O", 0.1609, 0.3324, 0.9672], ["Zn", 0.7128, 0.792, 0.7302], ["Zn", 0.3134, 0.855, 0.8786], ["O", 0.2639, 0.9986, 0.8156], ["Zn", 0.5154, 0.3538, 0.6273], ["Zn", 0.1678, 0.682, 0.6254], ["O", 0.6167, 0.5989, 0.711], ["O", 0.6622, 0.0405, 0.6628], ["O", 0.7316, 0.3352, 0.8661], ["Sc", 0.0843, 0.8777, 0.8376], ["O", 0.8393, 0.1651, 0.9653], ["N", 0.1348, 0.7339, 0.8565], ["O", 0.3266, 0.1598, 0.6077], ["Sc", 0.4159, 0.5657, 0.7055], ["O", 0.3409, 0.6628, 0.9645], ["Zn", 0.2549, 0.1779, 0.8275], ["O", 0.5023, 0.9969, 0.9646], ["Zn", 0.2115, 0.6185, 0.8435], ["O", 0.6005, 0.5615, 0.9073], ["Sc", 0.8994, 0.9488, 0.7775], ["O", 0.4108, 0.6444, 0.7461], ["Zn", 0.6769, 0.5908, 0.7721], ["Zn", 0.0082, 0.3412, 0.6232], ["Sc", 0.8006, 0.2848, 0.8322], ["Sc", 0.6504, 0.0459, 0.7813], ["Zn", 0.8939, 0.3192, 0.8861], ["Sc", 0.5736, 0.1631, 0.8868], ["Zn", 0.8398, 0.9908, 0.6233], ["O", 0.8277, 0.6746, 0.6064], ["Zn", 0.9208, 0.0435, 0.857], ["Zn", 0.8669, 0.151, 0.668], ["N", 0.0271, 0.481, 0.9096], ["O", 0.2122, 0.5747, 0.7004], ["Zn", 0.2047, 0.6072, 0.7412], ["O", 0.6562, 0.8335, 0.9662], ["N", 0.2912, 0.8393, 0.6575], ["N", 0.4923, 0.1619, 0.7013], ["N", 0.1612, 0.8259, 0.963], ["Zn", 0.3195, 0.9821, 0.6247], ["O", 0.991, 0.9905, 0.9643], ["O", 0.6628, 0.3265, 0.6079], ["Zn", 0.381, 0.4848, 0.8309], ["O", 0.4366, 0.8951, 0.7891], ["Zn", 0.2394, 0.156, 0.8902], ["O", 0.6602, 0.8297, 0.6074], ["O", 0.0661, 0.2664, 0.6568], ["N", 0.83, 0.7579, 0.7557], ["O", 0.9416, 0.7566, 0.9067], ["Zn", 0.507, 0.2057, 0.7413], ["Zn", 0.4088, 0.2829, 0.6905], ["N", 0.8416, 0.1634, 0.61], ["N", 0.1977, 0.2733, 0.9135], ["Zn", 0.1233, 0.3652, 0.6947], ["Zn", 0.0353, 0.6152, 0.786], ["O", 0.7309, 0.1695, 0.9127], ["O", 0.6907, 0.9489, 0.7164], ["O", 0.3847, 0.1148, 0.9045], ["O", 0.3255, 0.1599, 0.9646], ["N", 0.4961, 0.672, 0.6614], ["O", 0.6195, 0.1804, 0.8089], ["O", 0.8773, 0.1531, 0.7859], ["O", 0.6769, 0.8736, 0.7869], ["O", 0.3043, 0.5333, 0.8652], ["Zn", 0.6599, 0.4912, 0.9471], ["Sc", 0.0744, 0.3551, 0.7957], ["Zn", 0.77, 0.7414, 0.8913], ["Zn", 0.9871, 0.8145, 0.9456], ["N", 0.3311, 0.6625, 0.6099], ["Zn", 0.6409, 0.103, 0.7027], ["O", 0.6966, 0.1908, 0.7492], ["O", 0.0192, 0.0163, 0.6071], ["Sc", 0.4522, 0.7081, 0.7849], ["N", 0.686, 0.3377, 0.9617], ["N", 0.7551, 0.8512, 0.8608], ["O", 0.1949, 0.2582, 0.7978]]}, "definitions": "The barrier for holes is the channel's valence edge less the insulator's, and that for electrons is the insulator's conduction edge less the channel's. By our own rule, the glass's valence edge passes over one filled level for every 20 anions, which in oxides usually puts it 0.2 to 0.7 eV under the highest, and with nitrogen can put it further. Its conduction edge passes over up to as many empty levels that are spread over fewer than ten atoms.", "run_times": ["r²SCAN and HSE06 on the channel's crystal (8 atoms): 8 s on 16 vCPUs (Intel Xeon).", "melt, quench and vibrations of the glass with PET-MAD, 6 runs (134 atoms): 1,525 to 3,620 s each on 4 vCPUs (AMD EPYC, Intel Xeon).", "r²SCAN relaxation of the glass in the DFT code, 6 runs (134 atoms): 184 to 1,358 s each on 16 vCPUs (Intel Xeon).", "levels of the glass in the DFT code, once with HSE06 and twice with dielectric-dependent PBE0, 6 runs (134 atoms): 688 to 2,129 s each on 16 vCPUs (Intel Xeon).", "melt and quench of the insulator on the channel with PET-MAD, 10 runs (304 atoms): 713 to 1,803 s each on 16 vCPUs (AMD EPYC, Intel Xeon).", "r²SCAN relaxation of the stack in the DFT code, 10 runs (400 atoms): 413 to 1,052 s each on 16 vCPUs (AMD EPYC, Intel Xeon)."]}